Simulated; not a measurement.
{"formula": "Sr3Ti2O5F4", "space_group": "I4/mmm", "property": "point defect", "of": {"defect": "O vacancy", "site": ["O", "8g", 0, 0.5, 0.0845]}, "method": {"name": "r²SCAN supercell at one k-point, searched from several starting structures in PBEsol, corrected for its size, and set against HSE06's band edges", "program": "VASP 6.6.1, with our DFT code for the band edges and the permittivity, and pydefect 0.10.1 for the correction", "known_error": "Seven anion vacancies' levels were 0.6 eV from measured ones on average; formation energies were 0.5 eV off for Schottky and Frenkel pairs, nearly all in halides, and a like calculation of neutral oxygen vacancies was 0.8 eV off."}, "notes": ["The remaining notes are on the crystal's structure and ground state.", "The gap in r²SCAN is typically 20 to 30% too narrow, by our tests."], "caution": "Some of these results are doubtful; see the notes after them.", "values": {"stable_charges": null, "transition_levels": null, "formation_energy_with_fermi_level_at_valence_band_top_eV": null, "formation_energy_with_fermi_level_in_mid_gap_eV": null}, "structure": {"cell": {"a": 3.889, "c": 23.202}, "sites": [["Sr", "2a", 0, 0, 0], ["Sr", "4e", 0, 0, 0.186], ["Ti", "4e", 0, 0, 0.4174], ["O", "2b", 0, 0, 0.5], ["O", "8g", 0, 0.5, 0.0845], ["F", "4d", 0, 0.5, 0.25], ["F", "4e", 0, 0, 0.3329]], "relaxed_in": "r²SCAN", "starting_structure": "a calculated one from the Open Quantum Materials Database"}, "ground_state": {"method": "r²SCAN", "program": "our DFT code", "energy_above_hull_meV_per_atom": 53, "magnetic_order": "none"}, "notes_on_the_results": {"notes": ["By its imaginary polar vibration the perfect crystal would distort at 0 K, and these numbers are for the undistorted form.", "Charges from +2 to 0 were calculated, in a supercell of 126 atoms whose images lie 11.7 Å apart. There, at one mean-value k-point, away from Γ, VASP relaxed seven defect structures with PBEsol, and then, with r²SCAN, the best at each charge that the defect held. A relaxation stops, often at its first step in the second functional, once it is predicted to gain under 4 meV more in the first or 8 meV in the second, and that gain is counted. One that runs out of steps may have up to 50 meV left. The size correction (after Kumagai and Oba) uses a static permittivity taken as 22 to over 200 by axis. In our DFT code's perturbation theory with r²SCAN a polar vibration is imaginary, at 165i cm⁻¹, so the crystal has no static permittivity of its own, and that vibration is taken as real and very soft. Of two sites it is on the one that is lowest at a charge of +2, by 0.64 eV in PBEsol. Its other charges were started only there, and on another site its levels may differ.", "In our DFT code's perturbation theory with r²SCAN a polar vibration at Γ is imaginary, at 165i cm⁻¹, so the crystal would distort, unless zero-point motion or heat holds it. The numbers below are for its undistorted form, and may include some of that distortion's gain. Any correction for the cell's size uses a stand-in for its permittivity. So they are printed only as calculated, and, whatever is said below, none counts as a value.", "The band edges are HSE06's, by our DFT code, 3.1 eV apart. Aligned by the mean electrostatic potential, HSE06's valence-band top lies 0.70 eV below r²SCAN's, and its conduction-band bottom 0.38 eV above r²SCAN's, whose gap is 2.01 eV with the supercell's settings. Unless it is said below, a deep level stays put while those edges move, so its depth changes by that edge's shift.", "As the Fermi level rises through the gap, the defect's charge goes from +2 to +1, then 0. (+2/+1) is shallow: no deeper state of its electron was found, and a hydrogen-like model with a calculated band mass of 0.65 free-electron masses binds it by under 0.01 eV. (+1/0) is shallow: no deeper state of its electron was found, and a hydrogen-like model with a calculated band mass of 0.65 free-electron masses binds it by under 0.01 eV. No negative state was found to be stable in the gap.", "At a charge of +2, its 2 nearest Ti (at first 1.94 Å away) move about 0.15 Å outwards.", "Formation energy: −1.71 eV with the Fermi level in mid-gap (−4.80 eV at the valence-band top and 1.37 eV at the conduction-band bottom), under the conditions of growth that favour the defect most, with a chemical potential, counted from the element at 0 K, of −3.96 eV for O, in equilibrium with solid TiO₂ from the Materials Project, solid SrTiO₃ from the Materials Project and solid SrTi₁₁O₂₀ from the Materials Project. Under the conditions that favour it least, it costs 2.86 eV more. Where the energy is below zero, the defect would form until it had moved the Fermi level. These energies put the crystal 53 meV per atom above its competing phases of other formulas, so it is taken as level with them, which narrows the chemical potentials' range or fixes them.", "No run was made at a negative charge, since the search stops where PBEsol shows no level of the defect's own for more electrons, so such a state isn't ruled out."]}, "run_times": {"this_property": ["Our DFT code, r²SCAN single point (14 atoms, 49 k-points): 6 s on 4 vCPUs (AMD EPYC).", "Our DFT code, HSE06 single point with band energies (14 atoms, 49 k-points, bands at 2 k-points): 29 s on 16 vCPUs (AMD EPYC).", "Our DFT code, r²SCAN single point with band energies (14 atoms, 144 k-points, bands at 4 k-points): 10 s on 4 vCPUs (AMD EPYC).", "Our DFT code, r²SCAN DFPT Γ-point phonons, permittivity and Born charges with their ground state (14 atoms, 100 k-points, further k-points of its own for the field's response): 34 s on 16 vCPUs (AMD EPYC).", "pydefect, finite-size charge corrections, 8 runs: 3 to 8 s each on 4 vCPUs (AMD EPYC), summing to 36 s.", "Its runs, timed or not, include those on the perfect crystal, and any on an element, but not those behind its hull of competing phases."]}}